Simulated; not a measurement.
{"material": "A free film of monoclinic (P2₁/c) Hf0.5Zr0.5O2 with (111) faces, 3 layers of cations thick, with its lattice free, bare", "series": ["A free film of monoclinic (P2₁/c) Hf0.5Zr0.5O2 with (111) faces, 3 layers of cations thick, bare. What changes is the strain.", "A free film of monoclinic (P2₁/c) Hf0.5Zr0.5O2 with (111) faces, with its lattice free, bare. What changes is the thickness.", "A free film of a compound in the phase monoclinic (P2₁/c) with (111) faces, 3 layers of cations thick, with its lattice free, bare. What changes is the compound.", "A free film of Hf0.5Zr0.5O2 with faces that come from the fluorite cube's {111}, 3 layers of cations thick, with its lattice free, bare. What changes is the phase and its face."], "method": "Plane-wave PAW DFT in VASP 6.6.1, with static nuclei and a 600 eV cutoff, on a neutral periodic film of Zr6Hf6O24 with 14 Å of vacuum and a dipole correction. It was cut from the crystal's r²SCAN+rVV10 structure (indexed on a cell of 5.107, 5.209 and 5.268 Å at 90.0°, 99.2° and 90.0°), with a face of 7.295 × 7.409 Å at 115.0°. Hf and Zr fill alternate planes, which cross the film. Energies are on a 1×2 k-mesh that is shifted off Γ. Levels are on a 2×2 one with Γ, which can miss a band's edge, and so are HSE06's energies, as differences from r²SCAN+rVV10's. One-shot HSE06 is HSE06's energy and levels on r²SCAN+rVV10's orbitals, without self-consistency. There is no vibrational energy, substrate or electrode. It began as the film that was found at that lattice with the help of the learned potential PET-MAD, whose search is in its own record, and r²SCAN+rVV10 then relaxed its atoms and its face's cell, with steps from PET-MAD. Areas are those before that, and its bonds are compared with the crystal's with that strain undone. Every atom was free, with no symmetry. The other functionals' values are single points on that structure and on its crystal's. By our own marks, a film keeps its phase if at most a twentieth of its middle layers' bonds break, as few are new, and as vectors they lie within 0.42 Å of the crystal's on average. A bond that moves by over 1.2 Å counts as broken.", "known_errors": ["r²SCAN+rVV10's bare surface energies, as means over Wulff shapes, against 17 measured on oxides, nearly all by calorimetry on powders: 28% off on average (our mark is 25%), and 7 are too large in size; the changes between them are 79% off (mark 50%), and 37 of 49 go the right way. This missed our marks. The measurements disagree too: monoclinic ZrO2 has 3.45 J/m² by its heat of solution (Radha et al., 2009), and 1.93 by that of adsorbing water (Drazin and Castro, 2015).", "r²SCAN+rVV10's shifts of the outer atoms, against 18 from diffraction on TiO2, Al2O3, MgO and ZnO: 64% off on average (our mark is 40%), and 12 are too large in size; 16 of 18 have the right sign. This missed our marks.", "The crystals' ionisation energies in HSE06, one-shot or self-consistent, against 9 from photoemission on oxides and GaN: 7% off on average (our mark is 10%), and 3 are too large in size; the changes between them are 71% off (mark 50%), and 24 of 27 go the right way. This missed our marks.", "A search with twice the effort, from another seed, found a lower form, by over 0.02 J/m², in 0 of 40 bare films that keep their phase. The largest gain was 0.00 J/m², or 0% of their mean surface energy.", "The records give the forms so found, but a film with no such start may have missed as much.", "In PBEsol, Quantum ESPRESSO's energies for each area differ from VASP's by 1.1% on average, in 82 of our bare films.", "On average over the 306 of our bare Hf0.5Zr0.5O2 films that had both, one-shot HSE06 differs from self-consistent HSE06 by 0.2% in the energy for each area, +0.05 eV (+0.6%) in the ionisation energy and +0.13 eV (+2.4%) in the gap."], "thickness_at_the_crystal's_density_nm": 0.85, "r²SCAN+rVV10_phase": "Of the 56 bonds that its middle has as cut, it has broken 0, and it has made 0 new. As vectors they lie 0.23 Å from the crystal's. The coordination there is 6.6. So it keeps its phase.", "energies": {"about": "The film's energy over that of its crystal, for the area of its two faces, so it's their mean.", "surface_energy_J_per_m2": {"r²SCAN+rVV10": 1.515, "r²SCAN": 1.305, "PBEsol": 1.223, "LDA": 1.414, "one-shot HSE06": 1.175, "HSE06": 1.173, "spread_as_percent_of_the_main_value": 23}, "the_compound's_usual_phase": "monoclinic (P2₁/c)", "the_film's_energy_over_that_phase's_crystal_meV_per_cation": {"r²SCAN+rVV10": 771.9, "r²SCAN": 665.1, "PBEsol": 623.2, "LDA": 720.4, "one-shot HSE06": 598.7, "HSE06": 597.8}}, "r²SCAN+rVV10_stress": {"principal_strains_percent": [-0.37, -3.91], "energy_gained_by_freeing_the_lattice_meV_per_cation": 53.3}, "levels_eV": {"the_top's_vacuum_over_the_bottom's": {"r²SCAN+rVV10": 0.0, "r²SCAN": 0.0, "PBEsol": 0.0, "LDA": 0.0, "HSE06": -0.01}, "about_the_edges": "Against the vacuum beside each face. The film's own edges are its last filled and first empty levels, wherever in the film they lie. The crystal's edges are those of the bulk, placed by the mean potential at the middle layers' cations, so they leave out surface states and confinement.", "the_film's_own_edges": {"r²SCAN+rVV10": {"top": {"ionisation_energy": 7.22, "electron_affinity": 2.81}, "bottom": {"ionisation_energy": 7.22, "electron_affinity": 2.82}, "gap": 4.4}, "one-shot HSE06": {"top": {"ionisation_energy": 7.97, "electron_affinity": 2.34}, "bottom": {"ionisation_energy": 7.97, "electron_affinity": 2.34}, "gap": 5.63}, "HSE06": {"top": {"ionisation_energy": 7.92, "electron_affinity": 2.4}, "bottom": {"ionisation_energy": 7.93, "electron_affinity": 2.4}, "gap": 5.52}}, "the_crystal's_edges": {"r²SCAN+rVV10": {"top": {"ionisation_energy": 7.29, "electron_affinity": 3.03}, "bottom": {"ionisation_energy": 7.29, "electron_affinity": 3.03}, "gap": 4.27}, "one-shot HSE06": {"top": {"ionisation_energy": 8.02, "electron_affinity": 2.58}, "bottom": {"ionisation_energy": 8.02, "electron_affinity": 2.58}, "gap": 5.45}, "HSE06": {"top": {"ionisation_energy": 7.98, "electron_affinity": 2.63}, "bottom": {"ionisation_energy": 7.99, "electron_affinity": 2.64}, "gap": 5.35}}}, "r²SCAN+rVV10_structure": {"about": "Coordinations are Hoppe's effective ones, with their weighted bond lengths. An anion's charge is Bader's, with its hydrogens'. A face's anions are those down to 1.2 Å under its outer layer of cations.", "space_group_within_0.05_A": "P1", "its_cut_leaves_two_like_faces": true, "the_crystal": {"coordination": 6.7, "bond_A": 2.134, "bader_charge_e": 2.66, "anions": ["4 O on 3 cations at 2.09 Å, -1.31 e", "4 O on 4 cations at 2.20 Å, -1.36 e"]}, "layers_of_cations_from_the_top": {"coordination": [5.6, 6.6, 5.6], "bond_A": [2.094, 2.111, 2.092], "bader_charge_e": [2.63, 2.66, 2.62]}, "spacings_between_them_A": [2.871, 2.869], "their_changes_from_the_crystal's_percent": [1.6, 1.6], "each_face's_anions_and_any_foreign_ones_inside": {"top": ["2 O on 2 cations at 1.99 Å, -1.26 e", "4 O on 3 cations at 2.13 Å, -1.33 e", "2 O on 4 cations at 2.20 Å, -1.35 e"], "bottom": ["2 O on 2 cations at 1.99 Å, -1.25 e", "4 O on 3 cations at 2.13 Å, -1.33 e", "2 O on 4 cations at 2.20 Å, -1.34 e"]}, "cell_A": [[7.061, 0.103, 0.0], [-2.935, 6.599, 0.0], [0.0, 0.0, 21.9]], "fractional_positions": {"O": "0.0773 0.5632 0.6812; 0.6976 0.6568 0.6715; 0.2513 0.2607 0.6667; 0.6853 0.1674 0.6597; 0.9041 0.9879 0.6087; 0.3118 0.8786 0.6065; 0.8488 0.4833 0.5845; 0.4571 0.5707 0.5820; 0.4612 0.2357 0.5503; 0.0704 0.3153 0.5428; 0.6156 0.9311 0.5326; 0.0300 0.8160 0.5251; 0.2566 0.6533 0.4762; 0.6723 0.5346 0.4672; 0.2152 0.1469 0.4591; 0.8340 0.2313 0.4497; 0.8321 0.8941 0.4187; 0.4396 0.9817 0.4176; 0.3809 0.4804 0.3930; 0.9785 0.5919 0.3926; 0.6042 0.3056 0.3418; 0.0350 0.2030 0.3319; 0.5872 0.8032 0.3300; 0.2215 0.9045 0.3188", "Hf": "0.0002 0.3037 0.6367; 0.5336 0.3645 0.6353; 0.3475 0.9623 0.5105; 0.9078 0.0270 0.5027; 0.7003 0.6126 0.3764; 0.2879 0.7192 0.3742", "Zr": "0.0033 0.7476 0.6288; 0.5864 0.8524 0.6254; 0.3791 0.4379 0.4978; 0.9389 0.5035 0.4907; 0.7544 0.1011 0.3642; 0.2855 0.1593 0.3630"}}, "run_times": ["a crystal's r²SCAN+rVV10 relaxation in VASP, with steps from PET-MAD, 5 runs (12 to 24 atoms): 246 to 776 s each on 16 vCPUs (AMD EPYC, Intel Xeon).", "a search of the faces with the learned potential PET-MAD, 2 runs (36 atoms): 190 to 426 s each on 16 vCPUs (AMD EPYC).", "a film's r²SCAN+rVV10 relaxation in VASP, with steps from PET-MAD, 2 runs (36 atoms): 540 to 1,922 s each on 16 vCPUs (AMD EPYC).", "relaxations with the learned potential PET-MAD (36 atoms): 38 s on 8 vCPUs (AMD EPYC).", "a film's single points in VASP, in r²SCAN+rVV10, r²SCAN, PBEsol and the LDA, with Bader's charges by critic2 (36 atoms): 473 s on 16 vCPUs (AMD EPYC).", "a film's one-shot HSE06 single point in VASP, after one in r²SCAN+rVV10 (36 atoms): 536 s on 16 vCPUs (Intel Xeon).", "a film's HSE06 single point in VASP, after one in r²SCAN+rVV10 (36 atoms): 2,205 s on 32 vCPUs (AMD EPYC).", "a crystal's single points in VASP, in r²SCAN+rVV10, r²SCAN, PBEsol and the LDA, with Bader's charges by critic2 (12 atoms): 268 s on 8 vCPUs (AMD EPYC).", "a crystal's one-shot HSE06 single point in VASP, after one in r²SCAN+rVV10, 2 runs (12 atoms): 210 to 264 s each on 8 vCPUs (AMD EPYC).", "a crystal's HSE06 single point in VASP, after one in r²SCAN+rVV10, 2 runs (12 atoms): 929 to 1,086 s each on 32 vCPUs (AMD EPYC).", "a crystal's single points in VASP, in r²SCAN+rVV10, r²SCAN, PBEsol and the LDA, with Bader's charges by critic2 (12 atoms): 322 s on 16 vCPUs (AMD EPYC)."]}